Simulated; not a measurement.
{"formula": "Cu2SiSe3", "space_group": "Cmc2_1", "property": "refractive index and optical absorption", "method": {"name": "r²SCAN by independent particles, moved to HSE06's gap, without excitons, local fields, phonons or spin–orbit coupling", "program": "dft", "known_error": "In our tests on 54 crystals with direct gaps over 1.2 eV, it missed the refractive index measured below the gap by 3% on average, while Abbe numbers were about a quarter too high, and absorption near the edge was often only half the measured."}, "notes": ["The onsets share the error of HSE06's gap. In our tests on 80 compounds of Cu or Ag, HSE06 missed the measured gap by 0.35 eV on average, and was usually too narrow.", "The remaining notes are on the crystal's structure and ground state.", "r²SCAN puts Cu's and Ag's filled d levels too high, so such a compound's gap is typically 0.6 to 1.1 eV too narrow, and can close."], "caution": "Some of these results are doubtful; see the notes after them.", "values": {"refractive_index_at_long_wavelengths": 2.91, "electronic_permittivity": 8.47, "refractive_index_at_589_nm": 3.41, "refractive_index_at_589_nm_by_polarisation": {"along a": 3.36, "along b": 3.27, "along c": 3.6}, "birefringence_at_long_wavelengths": 0.143, "birefringence_at_589_nm": 0.322, "abbe_number": null, "onset_of_direct_absorption_at_1_per_μm_eV": 1.79, "onset_above_band_gap_eV": 0.08, "onset_of_direct_absorption_at_10_per_μm_eV": 2.39, "direct_absorption_at_589_nm_per_μm": 5.2, "efficiency_of_an_ideal_solar_cell_0.5_μm_thick_by_direct_absorption_percent": 25.7}, "structure": {"cell": {"a": 11.557, "b": 6.717, "c": 6.399}, "sites": [["Cu", "8b", 0.1627, 0.1639, 0], ["Si", "4a", 0, 0.3303, 0.4717], ["Se", "4a", 0, 0.3391, 0.8485], ["Se", "8b", 0.1639, 0.1739, 0.3731]], "relaxed_in": "r²SCAN", "starting_structure": "a calculated one from the Open Quantum Materials Database"}, "ground_state": {"method": "r²SCAN", "program": "dft", "energy_above_hull_meV_per_atom": 24, "magnetic_order": "none"}, "notes_on_the_results": {"notes": ["Every transition is moved up by 0.76 eV, which makes the least direct gap 1.75 eV, as in HSE06. The band gap in HSE06 is 1.70 eV, and without phonons nothing is absorbed between the two.", "The transition across r²SCAN's least direct gap, at Γ, is allowed: its Kane energy 2|p|²/m is 4.48 eV, as a mean over polarisations (0.00 along a, 4.4 along b and 9.0 along c). That is summed over the 2 transitions within about 0.03 eV of the lowest. Another strong transition lies only 0.06 eV higher, and isn't counted.", "Some polarisation reaches 1 per μm at 1.75 eV, and at 1.84 eV all of them do, a spread of 0.09 eV. By axis, it is first reached at 1.84 eV along a, 1.81 eV along b and 1.75 eV along c.", "Up to 9 eV, the mean ε₂, smoothed, has peaks of 6.2 at 2.7 eV, 9.3 at 4.4 eV, 7.7 at 6.0 eV and 9.1 at 7.8 eV.", "Light of 589 nm lies above the direct gap, so the index there is the real part of a complex one, which we haven't tested and which can change fast with the wavelength. The mean index rises by 0.3564 from 656 to 486 nm, for an Abbe number of 6.8, which doesn't count, since the crystal absorbs at or near those wavelengths.", "Sunlight (AM1.5G) offers 22.4 mA/cm² above the band gap of 1.70 eV, of which a film 500 nm thick on a mirror, with no reflection at its front, absorbs 19.9. With only the radiative loss of a perfect absorber with that gap, a film's efficiency would be 25.7%."]}, "run_times": {"this_property": ["HSE06 single point with band energies (12 atoms, 64 k-points, bands at 3 k-points): 53 s on 16 vCPUs (AMD EPYC).", "r²SCAN single point with independent-particle optics, 2 runs (12 atoms, 128 k-points): 33 s (1 k-point for the optics, 18 empty bands) and 12 min (48 empty bands) on 4 vCPUs (AMD EPYC).", "Together these used 63 vCPU-minutes."]}}